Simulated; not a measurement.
{"formula": "FeSn2F11", "space_group": "Ibam", "property": "Bader charges", "method": {"name": "r²SCAN+U (U = 2.5 eV on Fe), with Bader's analysis of the density", "program": "our DFT code", "known_error": "In our tests on over 100 crystals, our DFT code's and VASP's mean charges of an element differed by 0.01 e in the median, and by about 0.3 e at most, in perchlorates, where our DFT code's match a calculation with all the electrons."}, "notes": ["A Bader charge is not an oxidation state: in a salt it's usually smaller, and in an alloy it also counts how the atoms share the space.", "Our own script averages the atoms' charges, and gives any maximum of the density on a bond between two like atoms of a non-metal or metalloid to those atoms.", "The values leave out spin–orbit coupling.", "The remaining notes are on the crystal's structure and ground state.", "In our tests on five chlorides and bromides, the gap in r²SCAN with a U was up to 1.5 eV too narrow. We have tested no fluoride, whose gap may be several eV too narrow.", "r²SCAN+U can choose the wrong magnetic order, or give one to a crystal that really has none."], "values": {"mean_charges_e": {"Fe": 2.22, "Sn": 2.91, "F": -0.73}, "mean_basin_volumes_Å3": {"Fe": 7.7, "Sn": 9.2, "F": 13.7}}, "structure": {"cell": {"a": 7.634, "b": 9.463, "c": 10.013}, "sites": [["Fe", "4a", 0, 0, 0.25], ["Sn", "8j", 0.1278, 0.3105, 0], ["F", "4d", 0.5, 0, 0], ["F", "8j", 0.136, 0.7133, 0], ["F", "16k", 0.0819, 0.143, 0.1303], ["F", "16k", 0.2366, 0.4026, 0.1539]], "relaxed_in": "r²SCAN+U (U = 2.5 eV on Fe)", "starting_structure": "a calculated one from the Alexandria database"}, "ground_state": {"method": "r²SCAN+U", "program": "our DFT code", "energy_above_hull_meV_per_atom": 99, "magnetic_order": "antiferromagnetic"}, "notes_on_the_results": {"notes": ["The basins leave out 2% of the cell, where the density is under 0.001 electrons per bohr³."]}, "run_times": {"this_property": ["Our DFT code, r²SCAN+U single point with Bader charges (28 atoms, 108 k-points, spin-polarised): 63 s on 16 vCPUs (AMD EPYC)."]}}